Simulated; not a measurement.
{"formula": "Sr3IrO6", "space_group": "P2_1/c", "property": "band gap and magnetic moments under pressure", "method": {"name": "r²SCAN, from cells of slightly less and more volume with the shape and atoms relaxed, at 0 K", "program": "dft", "known_error": "In our tests of r²SCAN on nine mostly stiff crystals without moments, the gap's dE/d ln V was on average 1.0 eV from the measured one and its dE/dP 7 meV per GPa, though a soft crystal's error per GPa can be many times that, and those tests say nothing of a magnet's slopes."}, "notes": ["The slopes leave out spin–orbit coupling, which can change them.", "The remaining notes are on the crystal's structure and ground state.", "With spin–orbit coupling a gap in r²SCAN is usually too narrow, so it needn't be nearer the real one than the gap without.", "The magnetic orders were compared without spin–orbit coupling, which is strong on Ir, and can change which is lowest.", "r²SCAN can choose the wrong magnetic order, or give one to a crystal that really has none."], "caution": "Some of these results are doubtful; see the notes after them.", "structure": {"cell": {"a": 5.816, "b": 6.056, "c": 10.134, "beta": 124.64}, "sites": [["Sr", "2a", 0, 0, 0], ["Sr", "4e", 0.2627, 0.0537, 0.7476], ["Ir", "2d", 0.5, 0, 0.5], ["O", "4e", 0.1821, 0.0419, 0.2812], ["O", "4e", 0.2757, 0.6762, 0.0451], ["O", "4e", 0.3921, 0.2355, 0.0609]], "relaxed_in": "r²SCAN", "starting_structure": "a calculated one from the Open Quantum Materials Database"}, "values": {"gap_slope_with_pressure_meV_per_GPa": -6.2, "gap_slope_with_log_volume_eV": 0.71, "least_direct_gap_slope_with_log_volume_eV": 0.65, "log_moment_slope_with_log_volume": 0.09, "hydrostatic_bulk_modulus_GPa": 115}, "ground_state": {"method": "r²SCAN", "program": "dft", "energy_above_hull_meV_per_atom": 14, "band_gap_eV": 0.78, "band_gap_with_spin_orbit_eV": 0.66, "magnetic_order": "antiferromagnetic"}, "notes_on_the_results": {"notes": ["With 2% less and more volume (steps of 0.02 in ln V), and the shape and atoms relaxed, in the same magnetic order, the pressure changes by +2.41 and −2.20 GPa, which is a bulk modulus of 115 GPa. Each 1% of volume changes a by 0.34%, b by 0.29% and c by 0.33%, and the angles too.", "The r²SCAN gap changes by −15 meV when squeezed and by +14 meV when stretched, so dE/d ln V is 0.71 eV and dE/dP is −6.2 meV per GPa.", "The least direct gap changes by −14 meV when squeezed and by +12 meV when stretched, so its dE/d ln V is 0.65 eV and its dE/dP is −5.7 meV per GPa.", "The integral of the spin density's size, which is 0.30 μB per atom, changes by −0.18% when squeezed and by +0.17% when stretched, so d ln m/d ln V is 0.09.", "A slope of under 1 eV in the volume is within the method's error, so even its sign is unsure.", "The remaining notes are on the crystal's structure and ground state.", "The crystal lies 14 meV per atom above another structure of this formula, one built by analogy with a form of Sr₃WO₆, in space group P1.", "Without a U, the gap in r²SCAN of a compound with moments on an open d shell can be several times too narrow."]}, "run_times": {"this_property": ["r²SCAN relaxation in a fixed cell, 7 runs (20 atoms, 140 k-points, spin-polarised): from 48 s (2 steps) to 3.9 min (5 steps) on 16 vCPUs, summing to 13 min.", "r²SCAN single point with band energies, 3 runs (20 atoms, 140 k-points, bands at 84 k-points, spin-polarised): 32 to 39 s each on 16 vCPUs (AMD EPYC), summing to 1.8 min.", "Together these used 4.0 vCPU-hours."]}}